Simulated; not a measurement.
{"formula": "Ca3Rh2Si4", "space_group": "C2/m", "property": "orbital make-up of the electronic states", "method": {"name": "r²SCAN, with Löwdin's projections of the states", "program": "our DFT code", "known_error": "In our tests on 61 crystals, our DFT code and VASP agreed within 0.05 eV on a centre and 1 point on a share nine times in ten, but another choice of orbitals often changes a share by 10 to 60% of itself, and typically moves a centre by 0.1 eV, or by 0.3 for an early metal's d and 0.7 for a metal's p."}, "notes": ["Our DFT code projects the states on free atoms' orbitals, made orthogonal by Löwdin's method, and our own script averages over energy, so counts and shares are approximate.", "A shell's centre is the mean energy of the middle 80% of its filled states, over all its element's atoms, and its marks are the means around their 10% and 90% points. Its count includes its share of the bonds, so a formally empty shell has one too.", "Energies are from the Fermi level, and states are counted down to −12 eV, or −17 for Si 3p. A shell may have gaps between its marks, so its centre is a mean and needn't be a level. Weight in a distant band can pull a mark far out, and the centre too.", "Densities of states are of both spins, and are converged to about 5%, except beside narrow peaks and in dips. Those at the Fermi level are averaged over about 0.1 eV, so beside a steep edge they take in its tail.", "The rest of the states lies in shells that aren't named, such as most elements' outer s, or in no orbital, as between the atoms. Most metals' empty p shells aren't projected on, so their neighbours' counts and shares take in part of that weight.", "The empty d shell of Ca is projected on for the shares, and not for the counts.", "The d shell of Ca is wide enough to take in part of the neighbours' states, so its weight at the Fermi level can be too high."], "structure": {"cell": {"a": 11.163, "b": 4.081, "c": 8.089, "beta": 107.06}, "sites": [["Ca", "2a", 0, 0, 0], ["Ca", "4i", 0.393, 0, 0.3083], ["Rh", "4i", 0.3057, 0, 0.6406], ["Si", "4i", 0.1113, 0, 0.4087], ["Si", "4i", 0.2708, 0, 0.9211]], "relaxed_in": "r²SCAN", "starting_structure": "a calculated one from the Alexandria database"}, "values": {"filled_shells": {"Rh 4d": {"electrons_per_atom": 8.5, "centre_eV": -3.23, "lower_mark_eV": -5.1, "upper_mark_eV": -1.3}, "Si 3p": {"electrons_per_atom": 3.2, "centre_eV": -3.05, "lower_mark_eV": -5.7, "upper_mark_eV": -0.7}}, "states_at_the_fermi_level_per_eV_per_atom": 0.4, "mean_states_per_eV_per_atom_in_ranges_from_the_fermi_level": {"−1.5 to 0 eV": 0.46, "−0.3 to 0 eV": 0.48, "0 to 0.3 eV": 0.37, "0 to 1.5 eV": 0.45}, "shares_at_the_fermi_level_percent": {"Si 3p": 39, "Ca 3d": 29, "Rh 4d": 20, "the rest": 12}, "states_at_the_fermi_level_per_eV_per_atom_of_its_element": {"Ca 3d": 0.35, "Rh 4d": 0.36, "Si 3p": 0.35}}, "ground_state": {"method": "r²SCAN", "program": "our DFT code", "energy_above_hull_meV_per_atom": 88, "magnetic_order": "none"}, "notes_on_the_results": {"notes": ["Within 1.5 eV of the Fermi level the density of states, per eV and atom and averaged over about 0.1 eV, is highest (0.74) at −1.40 eV. Within 1.5 eV of the Fermi level it is lowest (0.34) at −0.85 eV."]}, "run_times": {"this_property": ["Our DFT code, r²SCAN single point with density of states, 2 runs (9 atoms, 405 k-points, 2,601-point k-mesh for the density of states): 65 to 68 s each on 16 vCPUs (Intel Xeon).", "Of these, the runs added for the analysis of the shells (methods run: r²SCAN) used 17 vCPU-minutes.", "Of these, the runs added for the analysis of the Fermi level (methods run: r²SCAN) used 18 vCPU-minutes.", "A calculation may also rest on runs that weren't added for it."]}}